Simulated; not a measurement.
{"formula": "CaLa5Zn4", "space_group": "P4/mmm", "property": "relaxed structure and formation energy", "method": {"name": "r²SCAN", "program": "dft", "known_error": "On alloys and other crystals with few anions or none in our tests, it missed measured formation enthalpies by 0.05 eV per atom and volumes by 1.5% on average. Its competing phases and elements may have used any of our builds. Put on one zero, their energies agreed within 0.13 meV per atom in nine of ten, but about one magnetic run in fifty ended in another state."}, "notes": ["A learned potential took the relaxation's first steps, and DFT finished it. No distortion of lower symmetry was looked for, except any that an order of spins or orbitals brings, so the crystal may be unstable against one.", "The hull is built from a list of measured and predicted phases of these elements, in the same method. Most of those were relaxed by a learned potential and then loosely by DFT, which in a few left the potential's cell as it was.", "The states at the Fermi level are averaged over about 0.1 eV.", "A label such as La1 counts that element's sites, in the structure's order.", "The formation energy is relative to fcc Ca, double hcp La and hcp Zn.", "Our list of phases has no other structure of this formula, so none was compared."], "caution": "Some of these results are doubtful; see the notes after them.", "structure": {"cell": {"a": 3.793, "c": 20.417}, "sites": [["Ca", "1a", 0, 0, 0], ["La", "1d", 0.5, 0.5, 0.5], ["La", "2h", 0.5, 0.5, 0.143], ["La", "2h", 0.5, 0.5, 0.3183], ["Zn", "2g", 0, 0, 0.2269], ["Zn", "2g", 0, 0, 0.409]], "relaxed_in": "r²SCAN", "before_relaxation": {"source": "a calculated one from the Alexandria database", "space_group": "P4/mmm", "cell": {"a": 3.801, "c": 20.251}, "sites": [["Ca", "1a", 0, 0, 0], ["La", "1d", 0.5, 0.5, 0.5], ["La", "2h", 0.5, 0.5, 0.1392], ["La", "2h", 0.5, 0.5, 0.3165], ["Zn", "2g", 0, 0, 0.2245], ["Zn", "2g", 0, 0, 0.4075]]}}, "values": {"formation_energy_eV_per_atom": -0.256, "energy_above_hull_meV_per_atom": 18, "cohesive_energy_eV_per_atom": 3.02, "band_gap_eV": 0.0, "states_at_fermi_level_per_eV_per_atom": 0.89, "unenhanced_sommerfeld_coefficient_mJ_per_K2_per_mol_of_atoms": 2.09, "density_g_per_cm3": 5.63, "volume_Å3_per_atom": 29.37, "magnetic_order": "ferrimagnetic", "kind_of_order_is_decided_in_this_method": true, "net_moment_μB_per_formula_unit": 0.12, "dimensions_of_bonding": 3, "is_polar": false, "nearest_neighbours_Å": {"La–Zn": 3.18, "Ca–Ca": 3.79}, "neighbours": {"Ca": "4 Ca at 3.79 Å and 8 La at 3.96 Å [cuboctahedron]", "La1": "8 Zn at 3.26 Å and 6 La (2 at 3.71 and 4 at 3.79 Å)", "La2": "4 Zn at 3.18 Å, 5 La (1 at 3.58 and 4 at 3.79 Å) and 4 Ca at 3.96 Å", "La3": "8 Zn (4 at 3.26 and 4 at 3.27 Å) and 6 La (1 at 3.58, 1 at 3.71 and 4 at 3.79 Å)", "Zn1": "8 La (4 at 3.18 and 4 at 3.27 Å)", "Zn2": "8 La at 3.26 Å"}, "shortest_distances_of_other_pairs_Å": {"Zn–Zn": 3.71}, "lowest_mixture_of_other_formulas": [{"formula": "La2Zn", "space_group": "I4/mmm", "share_of_atoms": 0.6, "formation_energy_eV_per_atom": -0.242, "structure_is_by_analogy": true}, {"formula": "CaLaZn2", "space_group": "Fm-3m", "share_of_atoms": 0.4, "formation_energy_eV_per_atom": -0.322, "structure_is_from": "the Materials Project"}], "energy_above_that_mixture_meV_per_atom": 18}, "notes_on_the_results": {"notes": ["The relaxed crystal is itself among the listed phases, one from Alexandria.", "DFT often gives a metal weak moments that the real one lacks, so this one's may not be real."]}, "run_times": {"relaxation_and_ground_state": ["The learned potential PET-MAD, first guess at the structure, which DFT may not use (10 atoms): 13 s on 4 vCPUs (AMD EPYC).", "r²SCAN single point, 9 runs (10 atoms): from 15 s (162 k-points, light settings) to 1.7 min (144 k-points, spin-polarised, light settings) on 4 vCPUs (AMD EPYC), summing to 6.3 min.", "r²SCAN single point, 7 runs (spin-polarised): from 13 s (20 atoms, 72 k-points, light settings) to 77 s (10 atoms, 324 k-points) on 16 vCPUs (AMD EPYC), summing to 3.6 min.", "r²SCAN relaxation, 2 runs (10 atoms): 12 s (128 k-points, 5 steps) and 68 s (324 k-points, spin-polarised, 4 steps) on 16 vCPUs (AMD EPYC).", "r²SCAN single point with band energies (10 atoms, 324 k-points, bands at 96 k-points, spin-polarised): 73 s on 16 vCPUs (AMD EPYC).", "Together these used 2.1 vCPU-hours."]}}